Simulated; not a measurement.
{"formula": "ScMoCr4", "space_group": "F-43m", "property": "Bader charges", "method": {"name": "r²SCAN, with Bader's analysis of the density", "program": "our DFT code", "known_error": "In our tests on over 100 crystals, our DFT code's and VASP's mean charges of an element differed by 0.01 e in the median, and by about 0.3 e at most, in perchlorates, where our DFT code's match a calculation with all the electrons."}, "notes": ["A Bader charge is not an oxidation state: in a salt it's usually smaller, and in an alloy it also counts how the atoms share the space.", "Our own script averages the atoms' charges, and gives any maximum of the density on a bond between two like atoms of a non-metal or metalloid to those atoms.", "Electrons between the atoms, as in an electride, count as an atom's unless the density has a maximum there.", "The remaining notes are on the crystal's structure and ground state.", "r²SCAN puts the magnetic metals Cr, Fe and Co too low in energy beside many of their compounds, so one that has been made can seem unstable, most of all where that element is among its competing phases."], "values": {"mean_charges_e": {"Sc": 1.49, "Mo": -0.24, "Cr": -0.31}, "mean_basin_volumes_Å3": {"Sc": 9.8, "Mo": 18.4, "Cr": 13.4}}, "structure": {"cell": {"a": 6.891}, "sites": [["Sc", "4a", 0, 0, 0], ["Mo", "4c", 0.25, 0.25, 0.25], ["Cr", "16e", 0.6247, 0.6247, 0.6247]], "relaxed_in": "r²SCAN", "starting_structure": "a calculated one from the Alexandria database"}, "ground_state": {"method": "r²SCAN", "program": "our DFT code", "energy_above_hull_meV_per_atom": 254, "magnetic_order": "none"}, "run_times": {"this_property": ["Our DFT code, r²SCAN single point with Bader charges (6 atoms, 10×10×10 k-mesh): 19 s on 4 vCPUs (AMD EPYC)."]}}